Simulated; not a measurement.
{"formula": "CsCdBr3", "space_group": "P6_3/mmc", "property": "Bader charges", "method": {"name": "r²SCAN+rVV10, with Bader's analysis of the density", "program": "our DFT code", "known_error": "In our tests on over 100 crystals, our DFT code's and VASP's mean charges of an element differed by 0.01 e in the median, and by about 0.3 e at most, in perchlorates, where our DFT code's match a calculation with all the electrons."}, "notes": ["A Bader charge is not an oxidation state: in a salt it's usually smaller, and in an alloy it also counts how the atoms share the space.", "Our own script averages the atoms' charges, and gives any maximum of the density on a bond between two like atoms of a non-metal or metalloid to those atoms.", "The remaining notes are on the crystal's structure and ground state.", "The gap of a halide in r²SCAN+rVV10 is typically 25 to 35% too narrow, by our tests."], "structure": {"cell": {"a": 7.637, "c": 6.656}, "sites": [["Cs", "2c", "1/3", "2/3", 0.25], ["Cd", "2a", 0, 0, 0], ["Br", "6h", 0.8321, 0.6642, 0.25]], "relaxed_in": "r²SCAN+rVV10", "starting_structure": "a measured one from the Crystallography Open Database"}, "values": {"mean_charges_e": {"Cs": 0.87, "Cd": 1.07, "Br": -0.64}, "mean_basin_volumes_Å3": {"Cs": 39.5, "Cd": 16.4, "Br": 37.4}}, "ground_state": {"method": "r²SCAN+rVV10", "program": "our DFT code", "energy_above_hull_meV_per_atom": 0, "magnetic_order": "none"}, "notes_on_the_results": {"notes": ["The remaining notes are on the crystal's structure and ground state.", "The crystal's relaxation began in space group P6_3mc with 10 atoms in the primitive cell, and ended within 0.03 Å of the higher symmetry of space group P6_3/mmc."]}, "run_times": {"this_property": ["Our DFT code, r²SCAN+rVV10 single point with Bader charges (10 atoms, 150 k-points): 21 s on 4 vCPUs (AMD EPYC)."]}}